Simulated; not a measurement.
{"formula": "RbVOBr4", "space_group": "C2", "property": "spin–orbit splittings at the band edges", "method": {"name": "r²SCAN with spin–orbit coupling", "program": "dft", "known_error": "In our tests on 11 semiconductors with no atom heavier than tellurium, r²SCAN's split-off energies were typically 5% under the measured ones (in Carrier and Wei, arXiv:cond-mat/0403409), while its gaps are usually too narrow, and its spin splittings have had only one test against measurement (Sakano et al., arXiv:1205.3005)."}, "notes": ["The bands, and so the gap, were made self-consistent with spin–orbit coupling, with no atom moved.", "Coordinates of k are in the reciprocal axes of the conventional cell."], "caution": "The crystal's structure or ground state is in some doubt; see the notes after the results.", "structure": {"cell": {"a": 12.312, "b": 4.419, "c": 7.472, "beta": 108.79}, "sites": [["Rb", "2a", 0, 0, 0], ["V", "2b", 0, 0.3951, 0.5], ["O", "2b", 0, 0.0402, 0.5], ["Br", "4c", 0.1412, 0.5062, 0.3473], ["Br", "4c", 0.1503, 0.5016, 0.8026]], "relaxed_in": "r²SCAN+rVV10", "starting_structure": "a calculated one from the Alexandria database"}, "values": {"r²SCAN_gap_without_the_coupling_eV": 1.01, "r²SCAN_gap_with_the_coupling_eV": 0.98, "valence_top_at": "near k = (0.75, 0, −0.04)", "conduction_bottom_at": "near k = (0.18, 0, 0.05)", "valence_spin_splitting_meV": 16, "conduction_spin_splitting_meV": 3, "conduction_spin_splitting_coefficient_α_eV_Å": "under 0.05"}, "ground_state": {"method": "r²SCAN+rVV10", "program": "dft", "energy_above_hull_meV_per_atom": 24, "magnetic_order": "none"}, "notes_on_the_results": {"notes": ["Without the coupling, neither edge is a threefold level that lies clear of the other bands, so no split-off energy is given.", "Spins at the valence edge: the band's two branches lie 16 meV apart. The edge lies 0.151 Å⁻¹ from the zone-boundary point k = (1, 0, 0), where time reversal makes them meet, and 14 meV higher than the band there. The mean of the two branches is higher at the edge too, and without the coupling the edge already lies 0.16 Å⁻¹ from that point. So it has been moved by something besides the splitting, and no linear coefficient describes it. Close to that point the band's branches part by 2αk, with α of 0.12 eV Å along [3 0 −2] and next to nothing across it, which doesn't count as the edge's.", "Spins at the conduction edge: the band's two branches lie 2.8 meV apart. The edge lies 0.119 Å⁻¹ from Γ, where time reversal makes them meet, and under 1 meV lower than the band there. Near Γ they have no splitting that is linear in k, or one with a coefficient under 0.05 eV Å. The fit gives about 0.015, which is too small to be resolved here.", "The remaining notes are on the crystal's structure and ground state.", "The crystal's strongest bonds, judged by their lengths, formed layers before its relaxation, and now form a three-dimensional network.", "At its size, the gap in r²SCAN+rVV10 is typically 20 to 40% too narrow, by our tests, and can be under half the real one."]}, "run_times": {"this_property": ["r²SCAN single point, 2 runs (7 atoms): 7 s (50 k-points) and 17 s (225 k-points) on 4 vCPUs.", "r²SCAN single point with band energies, 2 runs (7 atoms, 50 k-points): 18 s (bands at 87 k-points) and 22 s (bands at 30 k-points) on 4 vCPUs (Intel Xeon).", "r²SCAN+SOC single point with band energies (7 atoms, 50 k-points, with a search for the band edges over many further k-points): 18 s on 16 vCPUs (AMD EPYC).", "Together these used 9.1 vCPU-minutes."]}}